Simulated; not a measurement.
{"material": "amorphous SiO₂/largely crystalline HfO₂ with an oxide layer of 50% Lu and 50% Yb", "family": "dipole layers between amorphous silica and largely crystalline hafnia", "design": {"dopant": "Lu", "codopant": "Yb", "share": 50}, "added_cations_1e14_per_cm2": {"Lu": 3.63, "Yb": 3.63}, "method": "Learned potentials made this structure. NEP89 quenched the two films, and PET-MAD relaxed them, and then, with every mass set to 25 u, melted the middle of the stack at 5000 K, held it at 3200 K for 4.5 ps, cooled it to 1400 K in 9 ps and then to 100 K, and relaxed it. r²SCAN in VASP at 420 eV (PAW, Γ point, dipole correction) then relaxed it for up to 12 steps, towards 0.12 eV/Å. Atoms tagged 0 stayed where the potentials put them, and those tagged 2 moved as one body. A threshold shift is the vacuum step of a blank, which is the same stack with a layer of HfO₂, less this stack's. The learned potential is poor for open 4f shells, so it melted Lu in place of Yb, and only the DFT relaxation tells the two apart. There Yb is trivalent, with its 4f electrons held in the core, so their levels are left out of the gap. Our DFT code has no PAW file of Eu, Gd or Yb with 4f in the core, so VASP calculated these cells. The undoped ones are our DFT code's.", "check_against_measurements": "This method missed its check: for six elements, differences between mean shifts were 0.32 V off, where 0.25 was allowed and predicting no change gives 0.44. That supports a large change's direction, and not its size. The other quantities are unchecked. No measured shift was compared for Lu. No measured shift was compared for Yb.", "limits": "There is no silicon channel, gate metal or fixed charge, and the layer was put at the interface by hand. The potentials have no explicit long-range electrostatics. PET-MAD's energies favour large dipoles more than r²SCAN's do, so it probably exaggerates differences between layers. The slab's free faces can set its gap. The melt's height is fixed by an assumed volume for each oxide, which the added thickness mostly repeats.", "note": "This is one small glass. Its step scatters from glass to glass by 0.6 to 1.2 V, depending on the layer, so only the mean of many is a prediction. A state's shares are of its weight inside VASP's PAW spheres, and another division would give other shares.", "zero_of_the_shifts": "The blank only adds HfO₂ to HfO₂, which should shift nothing, yet its vacuum step lies 0.26 ± 0.05 V from that of the stack with no layer, for an unknown cause. So the zero of these shifts is unsure by about that much, and those from the blank were mostly more negative than the measured ones.", "threshold_shift_of_all_cells_V": {"mean": -0.288, "standard_error": 0.083, "cells": 128, "mean_from_the_stack_with_no_layer": -0.023}, "r2SCAN": {"vacuum_step_hafnia_less_silica_eV": -1.423, "slab_gap_eV": 3.595, "highest_filled_state_shares": {"Si": 0.04, "O": 0.96, "Hf": 0.0, "Yb": 0.0, "Lu": 0.0}, "lowest_empty_state_shares": {"Si": 0.0, "O": 0.15, "Hf": 0.81, "Yb": 0.02, "Lu": 0.02}, "threshold_shift_V": 0.019, "largest_force_left_eV_per_angstrom": 3.382, "dopants": {"Lu": {"effective_coordination_number": 4.61, "oxygen_bond_angstrom": 2.175, "share_of_its_oxygens_on_Si": 0.56, "share_of_its_oxygens_on_Hf": 0.39}, "Yb": {"effective_coordination_number": 5.24, "oxygen_bond_angstrom": 2.229, "share_of_its_oxygens_on_Si": 0.61, "share_of_its_oxygens_on_Hf": 0.44}}, "Si_O_Si_bridges": 37, "oxygens_on_one_Si": 21, "O_O_bonds": 0}, "structure_from_the_learned_potentials": {"cell_angstrom": [10.5, 10.5, 29.0], "elements": "Si O Si O O Si Si O Si O O O O Si O Si O O O O Si O Si O O Si Si Si O O O O Si O O Si O O O Si O O O Si O Si O O O O O O O Si Si O O O O O O O Si Si Si O Si O O Si O O O Hf O O O Hf Hf O Hf O O O O O O O O O O Hf O O O Hf O O O Hf O O O O O Hf O O O Hf O Hf O Hf Hf O Hf O O O O O Hf Hf O Hf Hf O O O Hf O Hf Hf O O Hf O O O Hf O Hf Hf Yb Lu O Yb O O Lu O O O Lu Yb O O O O O Yb O Lu", "tags": "00001100011011111111101000011110101011010100110101001100111000000000110012211121221212212221111111212211222122122122121112221111221221122122211111111111111111111111", "positions_angstrom": [[4.75, 7.036, 8.559], [2.42, 5.132, 5.813], [0.911, 1.338, 6.078], [9.968, 1.146, 5.309], [0.624, 1.534, 12.33], [7.246, 5.605, 9.167], [4.015, 5.354, 6.19], [6.361, 6.863, 8.769], [9.177, 10.267, 5.742], [10.102, 7.564, 9.591], [5.84, 9.417, 15.079], [8.077, 5.046, 7.911], [1.752, 2.285, 15.154], [4.255, 8.894, 15.169], [6.212, 4.576, 9.826], [9.774, 6.235, 10.47], [10.472, 4.914, 9.823], [6.118, 6.093, 15.006], [4.298, 8.119, 16.622], [1.986, 8.744, 9.56], [1.536, 4.784, 9.271], [4.184, 5.686, 7.799], [2.93, 8.132, 10.757], [8.884, 2.545, 8.023], [4.571, 6.675, 5.402], [6.017, 2.934, 6.165], [1.333, 4.062, 6.406], [6.24, 4.193, 11.398], [3.69, 4.577, 14.193], [6.493, 1.615, 13.441], [3.391, 9.341, 11.642], [9.097, 10.41, 7.382], [3.173, 1.477, 14.808], [2.568, 8.235, 5.422], [4.712, 4.176, 11.871], [8.727, 3.839, 7.05], [10.1, 6.451, 12.062], [5.691, 0.915, 10.004], [7.56, 3.459, 5.961], [1.039, 6.454, 12.854], [10.188, 4.301, 6.413], [8.699, 0.789, 12.276], [1.618, 2.688, 5.572], [0.97, 7.788, 8.774], [1.764, 6.344, 8.805], [10.107, 0.553, 11.424], [4.386, 8.223, 7.498], [0.275, 9.633, 11.642], [6.209, 0.022, 7.417], [9.769, 0.881, 9.853], [0.701, 8.116, 7.24], [10.209, 9.089, 5.221], [2.36, 4.128, 10.436], [5.956, 3.018, 19.043], [6.171, 10.5, 5.787], [0.667, 1.459, 7.677], [2.183, 7.02, 11.803], [8.744, 3.054, 13.523], [4.154, 7.293, 10.051], [5.818, 1.536, 5.326], [7.659, 10.104, 5.212], [1.819, 3.884, 7.928], [4.148, 8.184, 5.876], [5.887, 1.155, 8.527], [1.2, 8.951, 5.936], [4.926, 4.071, 5.773], [9.696, 1.158, 8.268], [5.078, 9.391, 5.286], [0.934, 7.196, 14.316], [7.77, 2.092, 12.604], [1.77, 10.483, 5.947], [5.759, 2.565, 7.736], [9.903, 9.916, 17.207], [4.26, 2.428, 23.364], [0.26, 9.432, 21.776], [3.185, 4.985, 16.635], [5.068, 4.098, 18.164], [5.363, 0.032, 18.919], [6.926, 7.678, 22.261], [1.638, 7.881, 19.983], [4.263, 5.927, 23.363], [3.117, 0.679, 23.786], [0.376, 10.096, 14.513], [5.559, 7.676, 23.734], [9.622, 4.638, 19.061], [0.262, 5.93, 21.775], [5.511, 9.43, 21.777], [9.674, 7.883, 19.364], [0.307, 4.178, 23.73], [8.036, 2.428, 21.972], [8.039, 5.928, 21.97], [0.512, 2.528, 19.386], [6.827, 7.616, 20.178], [1.533, 4.274, 20.145], [4.126, 6.289, 19.128], [0.272, 6.134, 19.674], [6.919, 0.319, 20.103], [4.528, 2.085, 15.493], [8.367, 4.178, 23.783], [6.023, 5.932, 19.501], [5.508, 2.429, 21.777], [3.119, 7.679, 23.785], [9.73, 2.317, 17.747], [9.381, 0.179, 19.466], [0.257, 2.427, 21.773], [9.512, 2.427, 23.36], [3.116, 4.179, 23.788], [1.373, 0.745, 19.851], [5.558, 4.177, 23.733], [9.515, 9.427, 23.364], [1.601, 6.022, 18.202], [9.511, 5.927, 23.361], [0.31, 0.679, 23.733], [6.282, 0.872, 15.222], [1.675, 4.178, 22.26], [2.789, 9.429, 21.973], [0.039, 8.586, 15.709], [5.511, 5.928, 21.776], [7.191, 5.921, 17.845], [7.233, 3.822, 15.839], [1.892, 2.898, 18.056], [8.369, 0.68, 23.788], [4.262, 9.428, 23.362], [6.925, 0.678, 22.262], [4.844, 1.886, 19.305], [0.572, 9.539, 19.049], [3.034, 7.762, 18.227], [6.178, 0.726, 17.232], [2.786, 2.429, 21.975], [2.789, 5.927, 21.974], [2.954, 4.483, 18.513], [5.559, 0.68, 23.735], [1.675, 0.678, 22.258], [8.602, 4.103, 17.364], [1.439, 8.606, 17.314], [8.037, 9.429, 21.98], [1.677, 7.678, 22.259], [8.278, 0.96, 15.607], [8.368, 7.675, 23.787], [0.309, 7.68, 23.732], [6.924, 4.178, 22.259], [6.548, 4.1, 20.148], [8.129, 9.117, 19.811], [8.359, 0.749, 17.642], [10.166, 1.597, 14.416], [2.795, 3.461, 12.299], [7.24, 2.917, 11.349], [4.824, 6.082, 13.255], [7.258, 9.208, 18.031], [3.288, 10.294, 15.119], [6.908, 7.624, 16.398], [3.91, 7.893, 14.001], [8.799, 7.624, 15.571], [3.186, 1.479, 13.196], [8.134, 5.013, 14.294], [1.58, 4.564, 15.338], [7.355, 2.629, 18.316], [8.198, 6.047, 10.381], [3.788, 9.385, 19.012], [6.818, 5.232, 12.558], [9.865, 4.565, 15.84], [5.074, 4.284, 15.855], [1.311, 4.875, 13.217], [1.936, 10.147, 12.841]]}, "structure_after_r2SCAN": {"cell_angstrom": [10.5, 10.5, 29.0], "elements": "Si O Si O O Si Si O Si O O O O Si O Si O O O O Si O Si O O Si Si Si O O O O Si O O Si O O O Si O O O Si O Si O O O O O O O Si Si O O O O O O O Si Si Si O Si O O Si O O O Hf O O O Hf Hf O Hf O O O O O O O O O O Hf O O O Hf O O O Hf O O O O O Hf O O O Hf O Hf O Hf Hf O Hf O O O O O Hf Hf O Hf Hf O O O Hf O Hf Hf O O Hf O O O Hf O Hf Hf Yb Lu O Yb O O Lu O O O Lu Yb O O O O O Yb O Lu", "tags": "00001100011011111111101000011110101011010100110101001100111000000000110012211121221212212221111111212211222122122122121112221111221221122122211111111111111111111111", "positions_angstrom": [[4.75, 7.036, 8.559], [2.42, 5.132, 5.813], [0.911, 1.338, 6.078], [9.968, 1.146, 5.309], [0.69, 1.62, 12.227], [7.281, 5.63, 9.173], [4.015, 5.354, 6.19], [6.361, 6.863, 8.769], [9.177, 10.267, 5.742], [10.13, 7.609, 9.641], [5.956, 9.632, 15.027], [8.077, 5.046, 7.911], [1.82, 2.459, 15.098], [4.372, 9.093, 15.042], [6.27, 4.568, 9.81], [9.807, 6.265, 10.499], [10.516, 4.931, 9.898], [6.197, 6.183, 14.928], [4.364, 8.253, 16.467], [2.015, 8.795, 9.452], [1.56, 4.792, 9.272], [4.184, 5.686, 7.799], [2.942, 8.245, 10.688], [8.884, 2.545, 8.023], [4.571, 6.675, 5.402], [6.017, 2.934, 6.165], [1.333, 4.062, 6.406], [6.352, 4.204, 11.381], [3.74, 4.814, 14.143], [6.603, 1.878, 13.444], [3.462, 9.53, 11.439], [9.097, 10.41, 7.382], [3.238, 1.645, 14.767], [2.568, 8.235, 5.422], [4.832, 4.122, 11.87], [8.727, 3.839, 7.05], [10.104, 6.506, 12.107], [5.53, 1.004, 10.0], [7.56, 3.459, 5.961], [1.082, 6.522, 12.832], [10.188, 4.301, 6.413], [8.773, 0.818, 12.332], [1.618, 2.688, 5.572], [0.97, 7.788, 8.774], [1.758, 6.347, 8.802], [10.143, 0.581, 11.413], [4.386, 8.223, 7.498], [0.38, 9.696, 11.629], [6.209, 0.022, 7.417], [9.73, 0.877, 9.854], [0.701, 8.116, 7.24], [10.209, 9.089, 5.221], [2.475, 4.176, 10.394], [6.05, 3.032, 18.868], [6.171, 10.5, 5.787], [0.667, 1.459, 7.677], [2.154, 7.242, 11.813], [8.925, 3.175, 13.46], [4.132, 7.288, 10.049], [5.818, 1.536, 5.326], [7.659, 10.104, 5.212], [1.819, 3.884, 7.928], [4.148, 8.184, 5.876], [5.887, 1.155, 8.527], [1.2, 8.951, 5.936], [4.926, 4.071, 5.773], [9.696, 1.158, 8.268], [5.078, 9.391, 5.286], [0.995, 7.067, 14.408], [7.927, 2.192, 12.584], [1.77, 10.483, 5.947], [5.759, 2.565, 7.736], [9.964, 9.97, 17.102], [4.276, 2.398, 23.188], [0.276, 9.402, 21.599], [3.357, 5.098, 16.58], [5.193, 4.222, 18.068], [5.406, 0.054, 18.732], [6.942, 7.648, 22.085], [1.694, 7.883, 19.809], [4.279, 5.897, 23.187], [3.133, 0.649, 23.61], [0.552, 10.164, 14.454], [5.575, 7.647, 23.557], [9.462, 4.967, 18.845], [0.278, 5.9, 21.599], [5.527, 9.401, 21.601], [9.733, 7.942, 19.215], [0.323, 4.148, 23.554], [8.052, 2.398, 21.796], [8.055, 5.899, 21.794], [0.757, 2.381, 19.295], [6.874, 7.592, 20.002], [1.495, 4.283, 19.961], [4.154, 6.358, 19.064], [0.327, 6.174, 19.491], [6.94, 0.309, 19.952], [4.6, 2.255, 15.456], [8.383, 4.149, 23.607], [6.053, 5.901, 19.339], [5.524, 2.4, 21.601], [3.134, 7.649, 23.609], [9.897, 2.395, 17.741], [9.453, 0.196, 19.366], [0.273, 2.397, 21.596], [9.528, 2.397, 23.184], [3.132, 4.149, 23.612], [1.506, 0.654, 19.777], [5.574, 4.148, 23.557], [9.531, 9.398, 23.188], [1.662, 6.007, 18.025], [9.527, 5.897, 23.184], [0.326, 0.65, 23.556], [6.386, 1.104, 15.203], [1.691, 4.149, 22.083], [2.804, 9.4, 21.797], [-0.008, 8.673, 15.631], [5.527, 5.898, 21.6], [7.163, 6.058, 17.7], [7.319, 3.985, 15.747], [2.169, 2.81, 18.036], [8.385, 0.65, 23.612], [4.278, 9.399, 23.186], [6.941, 0.649, 22.086], [4.911, 1.92, 19.05], [0.617, 9.518, 18.914], [3.09, 7.813, 18.051], [6.322, 0.831, 17.125], [2.802, 2.4, 21.798], [2.805, 5.898, 21.797], [3.054, 4.51, 18.403], [5.574, 0.65, 23.558], [1.691, 0.648, 22.082], [8.79, 4.141, 17.31], [1.459, 8.582, 17.164], [8.053, 9.399, 21.803], [1.693, 7.649, 22.083], [8.409, 1.176, 15.58], [8.384, 7.646, 23.611], [0.325, 7.65, 23.555], [6.94, 4.149, 22.083], [6.614, 4.099, 20.012], [8.159, 9.131, 19.663], [8.455, 0.829, 17.582], [10.312, 1.7, 14.384], [2.857, 3.562, 12.273], [7.42, 2.967, 11.28], [4.929, 6.213, 13.184], [7.28, 9.273, 17.899], [3.394, 10.474, 15.118], [6.926, 7.684, 16.326], [4.116, 8.14, 13.8], [8.773, 7.689, 15.37], [3.265, 1.617, 13.159], [8.253, 5.135, 14.244], [1.679, 4.872, 15.294], [7.492, 2.69, 18.196], [8.228, 6.111, 10.378], [3.757, 9.486, 18.798], [6.915, 5.246, 12.544], [9.98, 4.624, 15.756], [5.165, 4.348, 15.778], [1.396, 4.945, 13.114], [2.077, 10.327, 12.71]]}, "run_times": ["melt and quench of 2 cells with the learned potential PET-MAD, 64 runs (164 atoms): 2,031 to 5,452 s each on 4 vCPUs (AMD EPYC, Intel Xeon).", "r²SCAN relaxation in VASP, 128 runs (164 atoms): 2,058 to 8,592 s each on 16 vCPUs (AMD EPYC, Intel Xeon).", "HSE06 single point in VASP, 4 runs (164 atoms): 1,301 to 2,022 s each on 16 vCPUs (AMD EPYC, Intel Xeon)."]}